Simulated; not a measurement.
{"formula": "FeI2", "space_group": "C2/m", "property": "orbital make-up of the electronic states", "method": {"name": "r²SCAN+U+rVV10 (U = 2.5 eV on Fe), with Löwdin's projections of the states", "program": "our DFT code", "known_error": "In our tests on eleven compounds of Cr to Ni, VASP's U, which acts on other orbitals than our DFT code's, gave the d states 1 to 9 points more of the valence edge, in one made the lowest empty state another band's, and moved the d states' centre up by up to 0.4 eV and the anion's p down by up to 0.6 in the five where those were compared, while another choice of orbitals often changes a share by 10 to 60% of itself."}, "notes": ["Our DFT code projects the states on free atoms' orbitals, made orthogonal by Löwdin's method, and our own script averages over energy, so counts and shares are approximate.", "A shell's centre is the mean energy of the middle 80% of its filled states, over all its element's atoms, and its marks are the means around their 10% and 90% points. Its count includes its share of the bonds, so a formally empty shell has one too.", "Energies are from the valence-band top, and states are counted down to −12 eV, or −17 for I 5p. A shell may have gaps between its marks, so its centre is a mean and needn't be a level. Weight in a distant band can pull a mark far out, and the centre too.", "The U lowers the filled states of the shell that it acts on and raises the empty ones, so these figures depend on its size.", "The shares of the highest filled and the lowest empty state are means over any states that are degenerate with them. Those within 0.3 eV can differ, since a flatter band nearby can outweigh that state.", "The rest of the states lies in shells that aren't named, such as most elements' outer s, or in no orbital, as between the atoms. Most metals' empty p shells aren't projected on, so their neighbours' counts and shares take in part of that weight.", "These states are calculated without spin–orbit coupling, which would split I 5p.", "The remaining notes are on the crystal's structure and ground state.", "In our tests on five chlorides and bromides, the gap in r²SCAN with a U was up to 1.5 eV too narrow.", "With spin–orbit coupling a gap in r²SCAN+U+rVV10 is usually too narrow, so it needn't be nearer the real one than the gap without.", "r²SCAN+U+rVV10 can choose the wrong magnetic order, or give one to a crystal that really has none.", "With a U, an order of the d orbitals can distort a crystal far more than it really does."], "caution": "The crystal's structure or ground state is in some doubt; see the notes after the results.", "structure": {"cell": {"a": 6.956, "b": 4.119, "c": 6.773, "beta": 90.5}, "sites": [["Fe", "2a", 0, 0, 0], ["I", "4i", 0.3326, 0, 0.2397]], "relaxed_in": "r²SCAN+U+rVV10 (U = 2.5 eV on Fe)", "starting_structure": "a calculated one from the Materials Project"}, "values": {"filled_shells": {"Fe 3d": {"electrons_per_atom": 6.3, "centre_eV": -3.97, "lower_mark_eV": -5.3, "upper_mark_eV": -0.8}, "I 5p": {"electrons_per_atom": 5.5, "centre_eV": -1.93, "lower_mark_eV": -3.9, "upper_mark_eV": -0.4}}, "shares_within_0.3_eV_of_the_valence_band_top_percent": {"I 5p": 90, "Fe 3d": 9, "the rest": 1}, "shares_within_0.3_eV_of_the_conduction_band_bottom_percent": {"Fe 3d": 81, "I 5p": 13, "the rest": 6}, "shares_of_the_highest_filled_state_percent": {"I 5p": 92, "Fe 3d": 8}, "shares_of_the_lowest_empty_state_percent": {"Fe 3d": 83, "I 5p": 12, "the rest": 5}}, "ground_state": {"method": "r²SCAN+U+rVV10", "program": "our DFT code", "energy_above_hull_meV_per_atom": 0, "magnetic_order": "antiferromagnetic"}, "notes_on_the_results": {"notes": ["The remaining notes are on the crystal's structure and ground state.", "The crystal's relaxation began in space group P-3m1 with 3 atoms in the primitive cell, and didn't keep that symmetry.", "An estimate puts this formula's other structure higher. It rests on a stored DFT result in our DFT code's r²SCAN+U, shifted by a fit to the scale of our DFT code's r²SCAN+U+rVV10. Only the shift depends on a structure that a learned potential relaxed.", "In rougher runs, whose k-points may differ, another magnetic order has nearly the lowest one's energy, and a gap in r²SCAN+U+rVV10 that is about 0.4 eV narrower.", "The electrons with a U may settle in several states, and this is the lowest that a search found in this cell."]}, "run_times": {"this_property": ["Our DFT code, r²SCAN+U+rVV10 single point with density of states (6 atoms, 112 k-points, 1,008-point k-mesh for the density of states, spin-polarised): 51 s on 16 vCPUs (AMD EPYC)."]}}